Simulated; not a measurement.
{"formula": "Zr2CO", "space_group": "R3m", "property": "relaxed structure and formation energy", "method": {"name": "r²SCAN", "program": "dft", "known_error": "On compounds other than oxides and halides in our tests, it missed measured formation enthalpies by 0.06 eV per atom and volumes by 1.6% on average. Its competing phases and elements may have used any of our builds. Put on one zero, their energies agreed within 0.13 meV per atom in nine of ten, but about one magnetic run in fifty ended in another state."}, "notes": ["A learned potential took the relaxation's first steps, and DFT finished it. No distortion of lower symmetry was looked for, except any that an order of spins or orbitals brings, so the crystal may be unstable against one.", "The hull is built from a list of measured and predicted phases of these elements, in the same method. Most of those were relaxed by a learned potential and then loosely by DFT, which in a few left the potential's cell as it was.", "In our tests the cohesive energies of 22 transition metals missed by 0.4 eV per atom on average, and a compound carries its elements' errors in proportion.", "The states at the Fermi level are averaged over about 0.1 eV.", "A label such as Zr1 counts that element's sites, in the structure's order.", "The formation energy is relative to ω-Zr (lower in r²SCAN than its usual form), graphite and O₂ molecules."], "values": {"formation_energy_eV_per_atom": -1.91, "energy_above_hull_meV_per_atom": 85, "cohesive_energy_eV_per_atom": 7.37, "band_gap_eV": 0.0, "states_at_fermi_level_per_eV_per_atom": 0.14, "unenhanced_sommerfeld_coefficient_mJ_per_K2_per_mol_of_atoms": 0.33, "density_g_per_cm3": 6.83, "volume_Å3_per_atom": 12.8, "magnetic_order": "none", "dimensions_of_bonding": 3, "is_polar": true, "nearest_neighbours_Å": {"Zr–C": 2.23, "Zr–O": 2.4}, "neighbours": {"Zr1": "3 C at 2.29 Å, 3 O at 2.46 Å and 10 Zr (1 at 3.12, 3 at 3.16 and 6 at 3.23 Å) [ZrC₃O₃ trigonal prism]", "Zr2": "3 C at 2.23 Å and 3 O at 2.40 Å [ZrC₃O₃ octahedron, angles 84 to 93°]", "C": "6 Zr (3 at 2.23 and 3 at 2.29 Å)", "O": "6 Zr (3 at 2.40 and 3 at 2.46 Å)"}, "lowest_mixture_of_other_formulas": [{"formula": "Zr6C3O2", "space_group": "C2/m", "share_of_atoms": 0.55, "formation_energy_eV_per_atom": -1.685, "structure_is_from": "Alexandria"}, {"formula": "Zr3C2O", "space_group": "C2/m", "share_of_atoms": 0.3, "formation_energy_eV_per_atom": -1.69, "structure_is_by_analogy": true}, {"formula": "ZrO2", "space_group": "P2_1/c", "share_of_atoms": 0.15, "formation_energy_eV_per_atom": -3.742, "structure_is_from": "the Materials Project"}], "energy_above_that_mixture_meV_per_atom": 85}, "structure": {"cell": {"a": 3.226, "c": 17.039}, "sites": [["Zr", "3a", 0, 0, 0], ["Zr", "3a", 0, 0, 0.1832], ["C", "3a", 0, 0, 0.5883], ["O", "3a", 0, 0, 0.7611]], "relaxed_in": "r²SCAN", "before_relaxation": {"source": "a calculated one from the Alexandria database", "space_group": "R3m", "cell": {"a": 3.245, "c": 17.17}, "sites": [["Zr", "3a", 0, 0, 0], ["Zr", "3a", 0, 0, 0.1836], ["C", "3a", 0, 0, 0.5891], ["O", "3a", 0, 0, 0.7609]]}}, "notes_on_the_results": {"notes": ["Through its 3 C and 3 O, each Zr shares a face with 1 Zr, edges with 9 Zr, and corners with 9 Zr (Zr–O/C–Zr 135 to 178°).", "Another structure of this formula, one built by analogy with a form of Zr₆C₃O₂N, in space group R-3m, lies 58 meV per atom below the crystal. That structure has a formation energy of −1.968 eV per atom and 12.7 Å³ per atom, and is listed with 4 atoms in its primitive cell. On its own mesh of k-points, that structure's gap is zero in r²SCAN.", "No lower state came from starting with parallel spins.", "It has no gap, as the valence and conduction bands overlap, by at least 0.67 eV."]}, "run_times": {"relaxation_and_ground_state": ["The learned potential PET-MAD, first guess at the structure, which DFT may not use (4 atoms): 15 s on 4 vCPUs (AMD EPYC).", "r²SCAN single point, 4 runs (4 atoms): from 6 s (196 k-points, spin-polarised) to 13 s (722 k-points, spin-polarised, light settings) on 4 vCPUs (Intel Xeon), summing to 39 s.", "r²SCAN relaxation (4 atoms, 864 k-points, 5 steps): 18 s on 4 vCPUs (Intel Xeon).", "r²SCAN relaxation (4 atoms, 4,624 k-points, 5 steps): 17 s on 16 vCPUs (AMD EPYC).", "r²SCAN single point with band energies, 3 runs (4 atoms, 864 k-points): from 5 s (bands at 23 k-points) to 18 s (bands at 396 k-points) on 4 vCPUs (Intel Xeon), summing to 35 s.", "r²SCAN single point with band energies (4 atoms, 864 k-points, bands at 1,514 k-points): 6 s on 16 vCPUs (AMD EPYC).", "Together these used 13 vCPU-minutes."]}}